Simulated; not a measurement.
{"formula": "YRh4Ag", "space_group": "F-43m", "property": "optical response and colour of a metal", "method": {"name": "r²SCAN", "program": "dft", "known_error": "In our tests on 21 metals, its reflectance near 633 nm missed the measured one by 4 percentage points in the median, but by 19 to 28 in copper, TiN and AuAl₂, and in an earlier test by 38 in VN."}, "notes": ["The spectrum is that of independent particles, without local fields or spin–orbit coupling. The free electrons' damping isn't calculated, but taken as 0.1 eV. The transitions between bands are smeared by 0.1 eV, and their lifetimes, which would smooth peaks and dips, are left out.", "A reflectance is a flat surface's at normal incidence, and the colour is that of its mirror reflection in daylight. They and ε are means over polarisations. The film is free-standing and has that mean ε, and the sunlight is AM1.5G. The sphere is far smaller than the wavelength, and a value for a range is a mean over photon energy.", "The lowest plasmon is taken as the first energy at which ε₁ rises through zero with an ε₂ under 2, or under 5 if that zero is sharp. The strongest peak of energy loss can lie far higher. Over 8 eV ε₁ often grazes zero, so the plasmon can be many eV wide, and another zero could have counted. Its energy hasn't been tested against measurement."], "caution": "The crystal's structure or ground state is in some doubt; see the notes after the results.", "structure": {"cell": {"a": 7.368}, "sites": [["Y", "4a", 0, 0, 0], ["Rh", "16e", 0.6245, 0.6245, 0.6245], ["Ag", "4c", 0.25, 0.25, 0.25]], "relaxed_in": "r²SCAN", "starting_structure": "a calculated one from the Alexandria database"}, "values": {"unscreened_plasma_energy_of_free_electrons_eV": 4.67, "lowest_plasmon_eV": 9.4, "interband_onset_eV": null, "reflectance_percent": {"450 nm": 57, "550 nm": 63, "633 nm": 66, "650 nm": 68}, "permittivity_at_633_nm": {"ε1": -10, "ε2": 17}, "interband_ε2": {"0.5 eV": 82, "0.75 eV": 74, "1 eV": 74, "1.25 eV": 62, "1.5 eV": 27, "2 eV": 17, "3 eV": 14, "5 eV": 7.8}, "plasmonic_quality_−ε1/ε2_at_633_nm": 0.62, "colour_CIELAB": {"L*": 83, "a*": -1, "b*": 5, "C*": 5}, "sunlight_absorbed_by_an_opaque_piece_percent": 29, "daylight_through_a_10_nm_film_percent": 23, "absorption_of_a_small_sphere_in_water_um2_per_um3": {"400 to 700 nm": 16, "700 to 1350 nm": 2.6}, "mean_interband_ε2_from_800_to_2500_nm": 65}, "ground_state": {"method": "r²SCAN", "program": "dft", "energy_above_hull_meV_per_atom": 81, "magnetic_order": "none", "kind_of_order_is_decided_in_this_method": false}, "notes_on_the_results": {"notes": ["With the transitions between bands, the lowest plasmon lies at 9.40 eV, where the mean ε₁ rises through zero and ε₂, with the free electrons' part, is 1.3.", "Up to 8 eV, the mean ε₂ of the transitions between bands has a local peak of 9.2 at 4.5 eV. It is already over 1 at 0.3 eV, the lowest energy that is looked at, so no onset is given. A clear window, in which it stays under 1 just above the plasmon, is looked for only where the plasmon lies under 5 eV.", "Between 0.5 and 5 eV, a small sphere of it in water absorbs with its most prominent peak at 3.93 eV, where its cross-section for each volume is 61 μm² per μm³ and ε is −2.8 + 6.9i. The sphere's plasmon needs ε₁ near −3.5 and a small ε₂.", "The remaining notes are on the crystal's structure and ground state.", "The magnetic order is undecided, since the lowest states are too close to rank with confidence."]}, "run_times": {"this_property": ["r²SCAN single point with independent-particle optics (6 atoms, 9×9×9 k-mesh, 107 bands, k·p interpolation between the k-points): 63 s on 4 vCPUs (Intel Xeon)."]}}